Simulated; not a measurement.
{"formula": "CsKSe", "space_group": "Pnma", "property": "electric field gradients and quadrupole couplings", "method": {"name": "r²SCAN+rVV10", "program": "dft", "known_error": "In our tests on 74 crystals, 83 quadrupole couplings of various elements lay typically 10% from the measured ones, and within 25% four times in five, though small ones can be far off."}, "notes": ["The gradients are for atoms at rest. Vzz is the tensor's principal value of largest size. A coupling is the size of eQVzz/h, for the isotope's tabulated quadrupole moment Q (Stone, IAEA, INDC(NDS)-0833, 2021).", "The remaining notes are on the crystal's structure and ground state.", "The gap in r²SCAN+rVV10 is typically 20 to 30% too narrow, by our tests."], "values": {"sites": {"Cs": {"Vzz_1e21_V_per_m2": 4.61, "asymmetry": 0.06, "isotope": "133Cs", "quadrupole_coupling_size_MHz": 0.382, "highest_NQR_line_MHz": 0.082}, "K": {"Vzz_1e21_V_per_m2": 0.7, "asymmetry": 0.54, "Vzz_axis": "towards a neighbouring Se", "isotope": "39K", "quadrupole_coupling_size_MHz": 1.03, "highest_NQR_line_MHz": 0.537}, "Se": {"Vzz_1e21_V_per_m2": 0.78, "asymmetry": 0.34}}}, "structure": {"cell": {"a": 8.775, "b": 5.34, "c": 9.617}, "sites": [["Cs", "4c", 0.0139, 0.25, 0.1858], ["K", "4c", 0.1499, 0.25, 0.5781], ["Se", "4c", 0.2768, 0.25, 0.8968]], "relaxed_in": "r²SCAN+rVV10", "starting_structure": "a calculated one from the Open Quantum Materials Database"}, "ground_state": {"method": "r²SCAN+rVV10", "program": "dft", "energy_above_hull_meV_per_atom": 0, "magnetic_order": "none"}, "run_times": {"this_property": ["r²SCAN+rVV10 single point with electric field gradients (12 atoms, 90 k-points): 40 s on 4 vCPUs (Intel Xeon)."]}}